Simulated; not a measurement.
{"formula": "Ti2PdPtZn4", "space_group": "P-4m2", "property": "electric field gradients and quadrupole couplings", "method": {"name": "r²SCAN", "program": "our DFT code", "known_error": "These runs use's own PAW data, which differ from the ground state's."}, "notes": ["The gradients are for atoms at rest. Vzz is the tensor's principal value of largest size. A coupling is the size of eQVzz/h, for the isotope's tabulated quadrupole moment Q (Stone, IAEA, INDC(NDS)-0833, 2021). A site's number counts its element's sites in the structure's order.", "Spin–orbit coupling is left out, which can move the gradients at and beside Pt. In our tests it moved some heavy elements' by next to nothing, and Bi's in Bi₂Se₃ by over half.", "At Ti, Pd, Zn1, Zn2 and Zn3, a coarser mesh of k-points may change the gradient by up to a quarter, or by 0.04 × 10²¹ V/m² where it is small.", "We haven't compared a gradient at Pt with measurement, so the known error doesn't cover it."], "caution": "Some of these results are doubtful; see the notes after them.", "structure": {"cell": {"a": 4.337, "c": 6.177}, "sites": [["Ti", "2g", 0, 0.5, 0.2526], ["Pd", "1a", 0, 0, 0], ["Pt", "1c", 0.5, 0.5, 0.5], ["Zn", "1b", 0.5, 0.5, 0], ["Zn", "1d", 0, 0, 0.5], ["Zn", "2g", 0, 0.5, 0.7541]], "relaxed_in": "r²SCAN", "starting_structure": "a calculated one from the Open Quantum Materials Database"}, "values": {"sites": {"Ti": {"Vzz_1e21_V_per_m2": -0.89, "asymmetry": 0.77, "isotope": "49Ti", "quadrupole_coupling_size_MHz": 5.29, "highest_NQR_line_MHz": 1.06}, "Pd": {"Vzz_1e21_V_per_m2": -0.01}, "Pt": {"Vzz_1e21_V_per_m2": -1.13, "asymmetry": 0.0, "Vzz_axis": "along c"}, "Zn1": {"Vzz_1e21_V_per_m2": 0.83, "asymmetry": 0.0, "isotope": "67Zn", "quadrupole_coupling_size_MHz": 2.44, "highest_NQR_line_MHz": 0.733}, "Zn2": {"Vzz_1e21_V_per_m2": -0.7, "asymmetry": 0.0, "isotope": "67Zn", "quadrupole_coupling_size_MHz": 2.07, "highest_NQR_line_MHz": 0.622}, "Zn3": {"Vzz_1e21_V_per_m2": -0.21, "asymmetry": 0.19, "isotope": "67Zn", "quadrupole_coupling_size_MHz": 0.627, "highest_NQR_line_MHz": 0.187}}}, "ground_state": {"method": "r²SCAN", "program": "our DFT code", "energy_above_hull_meV_per_atom": 44, "magnetic_order": "none"}, "notes_on_the_results": {"notes": ["By Löwdin's projections in our DFT code, Pt's d orbitals hold 9.07 electrons, and dxy + dx²−y² − (dxz + dyz)/2 − dz² is −0.01, with z along the axis of Vzz. These counts move charge from anions to cations, so they compare only between sites with like neighbours, and to about 0.03 electron. A positive imbalance makes Vzz more positive, but uneven p orbitals, which aren't counted, often outweigh it.", "The gradient at Pd and Pt is what is left of large parts that cancel. In our repeats of gradients over 0.3 × 10²¹ V/m² that passed our other checks, our DFT code's and VASP's sizes differed by over a quarter at 3 of 36 sites of Pd.", "At Pd the asymmetry comes out as 0.00, and 105Pd's coupling and highest NQR line as 0.117 and 0.035 MHz. Only Vzz is given as a value, and it shows only that the gradient is near zero, since in a metal so small a one may be mostly the k-mesh's noise."]}, "run_times": {"this_property": ["Our DFT code, r²SCAN single point with electric field gradients (8 atoms, 3,388 k-points): 2.0 min on 4 vCPUs (Intel Xeon).", "Our DFT code, r²SCAN single point with electric field gradients on a coarser k-mesh as a check (8 atoms, 1,694 k-points): 35 s on 4 vCPUs (Intel Xeon).", "Our DFT code, r²SCAN single point (8 atoms, 768 k-points): 36 s on 4 vCPUs (AMD EPYC).", "Together these used 13 vCPU-minutes."]}}